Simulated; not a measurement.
{"material": "amorphous Si₀.₈Zr₀.₂O₁.₄₅N₀.₃₆ on GaN", "family": "amorphous insulators on GaN and silicon carbide", "design": {"channel": "GaN", "host": "Si", "guest": "Zr", "share": 0.2, "nitrogen": 0.2}, "what": "one periodic stack of amorphous Si₀.₈Zr₀.₂O₁.₄₅N₀.₃₆ and GaN(0001), with two interfaces", "formula": "Ga120Zr9H18N138O72Si36", "method": "Quenched from the melt with the learned potential PET-MAD, and partly relaxed in r²SCAN with the channel's inner planes held. The barriers use this stack's line-up, HSE06 edges for the channel, and dielectric-dependent PBE0 edges for the vibrating glass. The channel is two mirrored halves, whose backs are capped with hydrogen and face each other across a gap.", "check_against_measurements": {"summary": "Barriers for holes were compared with 18 photoemission values from three groups, mostly of simple oxides on GaN. A change of insulator within one group's values was 0.63 eV off, against 1.03 eV for predicting no change, but among the metal oxides alone it was hardly better than predicting no change. Barriers for electrons failed the same check (1.6 eV off, no better than no change), and oxynitrides, the interface's own dipole and the other properties are unchecked.", "properties": {"barrier for holes": {"bar": "missed, with an error in a change of 0.63 eV, where 0.5 was allowed and predicting no change gives 1.03", "least_change_taken_as_resolved": "0.65 eV"}}, "failed": {"barrier for electrons": "an error in a change of 1.63 eV, against a bar of 0.50 and 1.60 for predicting no change"}}, "known_limit": "Against 12 measured cases on GaN and SiC, ten of this method's conduction edges were within about 0.8 eV, as often high as low. MgO's was about 3 eV too low, and that of an oxide of Al and Ti 1.5 eV too high. So a change in the barrier for electrons between insulators was no better than predicting none.", "caveats": ["By our own rule, a cell is partly crystallised if its cations' strongest Bragg peak is over half a perfect crystal's. Glassy ones have 0.15 to 0.4 of it, and some lie between.", "The hybrid's gaps of these glasses can miss those of real films by about 2 eV either way. Silica's is 9.9 eV against a measured 8.9 (Afanas'ev and Stesmans, 2000), and MgO's barriers on GaN are 2.3 eV for holes and 0.1 for electrons, against a measured 1.2 and 2.8 (Supardan and colleagues, 2019)."], "against_photoemission": "This very pair wasn't compared. In the check's SiO₂ on GaN, the barrier for holes is within 0.1 eV of the median of 2 series of measurements (whose values span 1.2 eV). Nitrogen moves the valence edge, and this design may miss by another amount.", "quench_ps": 13.8, "partly_crystallised": false, "strongest_bragg_peak_of_the_cations": 0.162, "barriers_ev": {"electrons": 2.639, "holes": 0.978}, "r2scan_gap_at_one_k_point_ev": 0.386, "largest_force_left_ev_angstrom": 0.087, "structure_from_learned_potential": {"lattice_angstrom": [[9.567, 5.524, 0.0], [-9.567, 5.524, 0.0], [0.0, 0.0, 47.611]], "sites_fractional": [["Ga", 0.9998, 0.5025, 0.5891], ["Ga", 0.1617, 0.8344, 0.5855], ["Ga", 0.9969, 0.0003, 0.5895], ["Ga", 0.1865, 0.3415, 0.5883], ["Ga", 0.3293, 0.6696, 0.5872], ["Ga", 0.3304, 0.1651, 0.5945], ["Ga", 0.4884, 0.4992, 0.593], ["Ga", 0.6631, 0.8426, 0.5899], ["Ga", 0.4963, 0.9977, 0.5894], ["Ga", 0.6627, 0.3317, 0.5909], ["Ga", 0.8278, 0.667, 0.5925], ["Ga", 0.8393, 0.1726, 0.5861], ["N", 0.1608, 0.6662, 0.5747], ["N", 0.3325, 0.0038, 0.5751], ["N", 0.1677, 0.1648, 0.5772], ["N", 0.3379, 0.5109, 0.5729], ["N", 0.4959, 0.835, 0.5748], ["N", 0.4971, 0.3348, 0.5785], ["N", 0.6618, 0.6691, 0.5788], ["N", 0.8348, 0.004, 0.5742], ["N", 0.6676, 0.1682, 0.5765], ["N", 0.8293, 0.5004, 0.5776], ["N", 0.99, 0.8307, 0.576], ["N", 0.0113, 0.3401, 0.5762], ["Ga", 0.1662, 0.6661, 0.5341], ["Ga", 0.3341, 0.002, 0.5349], ["Ga", 0.1676, 0.1658, 0.5356], ["Ga", 0.3348, 0.5016, 0.5336], ["Ga", 0.4998, 0.8337, 0.5345], ["Ga", 0.4985, 0.3334, 0.5365], ["Ga", 0.6653, 0.6664, 0.5365], ["Ga", 0.8335, 0.9998, 0.5342], ["Ga", 0.666, 0.1667, 0.535], ["Ga", 0.8322, 0.5003, 0.5357], ["Ga", 0.9972, 0.8325, 0.5349], ["Ga", 0.0028, 0.3351, 0.5348], ["N", 0.0, 0.5, 0.5213], ["N", 0.1667, 0.8333, 0.5213], ["N", 0.0, 0.0, 0.5213], ["N", 0.1667, 0.3333, 0.5213], ["N", 0.3333, 0.6667, 0.5213], ["N", 0.3333, 0.1667, 0.5213], ["N", 0.5, 0.5, 0.5213], ["N", 0.6667, 0.8333, 0.5213], ["N", 0.5, 0.0, 0.5213], ["N", 0.6667, 0.3333, 0.5213], ["N", 0.8333, 0.6667, 0.5213], ["N", 0.8333, 0.1667, 0.5213], ["Ga", 0.0, 0.5, 0.4802], ["Ga", 0.1667, 0.8333, 0.4802], ["Ga", 0.0, 0.0, 0.4802], ["Ga", 0.1667, 0.3333, 0.4802], ["Ga", 0.3333, 0.6667, 0.4802], ["Ga", 0.3333, 0.1667, 0.4802], ["Ga", 0.5, 0.5, 0.4802], ["Ga", 0.6667, 0.8333, 0.4802], ["Ga", 0.5, 0.0, 0.4802], ["Ga", 0.6667, 0.3333, 0.4802], ["Ga", 0.8333, 0.6667, 0.4802], ["Ga", 0.8333, 0.1667, 0.4802], ["N", 0.1667, 0.6667, 0.4668], ["N", 0.3333, 1.0, 0.4668], ["N", 0.1667, 0.1667, 0.4668], ["N", 0.3333, 0.5, 0.4668], ["N", 0.5, 0.8333, 0.4668], ["N", 0.5, 0.3333, 0.4668], ["N", 0.6667, 0.6667, 0.4668], ["N", 0.8333, 1.0, 0.4668], ["N", 0.6667, 0.1667, 0.4668], ["N", 0.8333, 0.5, 0.4668], ["N", 0.0, 0.8333, 0.4668], ["N", 1.0, 0.3333, 0.4668], ["Ga", 0.1667, 0.6667, 0.4257], ["Ga", 0.3333, 1.0, 0.4257], ["Ga", 0.1667, 0.1667, 0.4257], ["Ga", 0.3333, 0.5, 0.4257], ["Ga", 0.5, 0.8333, 0.4257], ["Ga", 0.5, 0.3333, 0.4257], ["Ga", 0.6667, 0.6667, 0.4257], ["Ga", 0.8333, 1.0, 0.4257], ["Ga", 0.6667, 0.1667, 0.4257], ["Ga", 0.8333, 0.5, 0.4257], ["Ga", 0.0, 0.8333, 0.4257], ["Ga", 1.0, 0.3333, 0.4257], ["N", 0.0, 0.5, 0.4122], ["N", 0.1667, 0.8333, 0.4122], ["N", 0.0, 0.0, 0.4122], ["N", 0.1667, 0.3333, 0.4122], ["N", 0.3333, 0.6667, 0.4122], ["N", 0.3333, 0.1667, 0.4122], ["N", 0.5, 0.5, 0.4122], ["N", 0.6667, 0.8333, 0.4122], ["N", 0.5, 0.0, 0.4122], ["N", 0.6667, 0.3333, 0.4122], ["N", 0.8333, 0.6667, 0.4122], ["N", 0.8333, 0.1667, 0.4122], ["Ga", 0.0, 0.5, 0.3711], ["Ga", 0.1667, 0.8333, 0.3711], ["Ga", 0.0, 0.0, 0.3711], ["Ga", 0.1667, 0.3333, 0.3711], ["Ga", 0.3333, 0.6667, 0.3711], ["Ga", 0.3333, 0.1667, 0.3711], ["Ga", 0.5, 0.5, 0.3711], ["Ga", 0.6667, 0.8333, 0.3711], ["Ga", 0.5, 0.0, 0.3711], ["Ga", 0.6667, 0.3333, 0.3711], ["Ga", 0.8333, 0.6667, 0.3711], ["Ga", 0.8333, 0.1667, 0.3711], ["N", 0.1667, 0.6667, 0.3577], ["N", 0.3333, 1.0, 0.3577], ["N", 0.1667, 0.1667, 0.3577], ["N", 0.3333, 0.5, 0.3577], ["N", 0.5, 0.8333, 0.3577], ["N", 0.5, 0.3333, 0.3577], ["N", 0.6667, 0.6667, 0.3577], ["N", 0.8333, 1.0, 0.3577], ["N", 0.6667, 0.1667, 0.3577], ["N", 0.8333, 0.5, 0.3577], ["N", 0.0, 0.8333, 0.3577], ["N", 1.0, 0.3333, 0.3577], ["H", 0.3333, 1.0, 0.3362], ["H", 0.1667, 0.1667, 0.3362], ["H", 0.3333, 0.5, 0.3362], ["H", 0.5, 0.8333, 0.3362], ["H", 0.6667, 0.6667, 0.3362], ["H", 0.6667, 0.1667, 0.3362], ["H", 0.8333, 0.5, 0.3362], ["H", 0.0, 0.8333, 0.3362], ["H", 1.0, 0.3333, 0.3362], ["Ga", 0.9993, 0.4856, 0.9995], ["Ga", 0.1663, 0.8292, 0.0022], ["Ga", 0.9993, 0.0026, 0.9977], ["Ga", 0.1581, 0.3392, 0.0007], ["Ga", 0.3291, 0.6553, 0.997], ["Ga", 0.3329, 0.1602, 0.9991], ["Ga", 0.5009, 0.4962, 0.0071], ["Ga", 0.664, 0.832, 0.0001], ["Ga", 0.4958, 0.9945, 0.0014], ["Ga", 0.6818, 0.3347, 0.0018], ["Ga", 0.8386, 0.6671, 0.003], ["Ga", 0.8245, 0.156, 0.0018], ["N", 0.1653, 0.6584, 0.0128], ["N", 0.3333, 0.9985, 0.0153], ["N", 0.1691, 0.1723, 0.0109], ["N", 0.3335, 0.4955, 0.014], ["N", 0.4933, 0.8251, 0.0126], ["N", 0.5058, 0.33, 0.0114], ["N", 0.6663, 0.6658, 0.0134], ["N", 0.8308, 0.9917, 0.0139], ["N", 0.6603, 0.1592, 0.0147], ["N", 0.8416, 0.5033, 0.0156], ["N", 0.0034, 0.8397, 0.0135], ["N", 0.9873, 0.3187, 0.0155], ["Ga", 0.1665, 0.6652, 0.054], ["Ga", 0.3337, 0.9998, 0.0553], ["Ga", 0.1665, 0.1671, 0.0534], ["Ga", 0.3317, 0.5002, 0.0554], ["Ga", 0.4985, 0.8318, 0.0541], ["Ga", 0.5005, 0.3307, 0.0549], ["Ga", 0.6682, 0.6687, 0.0554], ["Ga", 0.8338, 0.999, 0.0546], ["Ga", 0.6659, 0.1651, 0.0553], ["Ga", 0.8354, 0.5006, 0.0556], ["Ga", 0.0015, 0.8357, 0.0546], ["Ga", 0.998, 0.3319, 0.0556], ["N", 0.0, 0.5, 0.068], ["N", 0.1667, 0.8333, 0.068], ["N", 0.0, 0.0, 0.068], ["N", 0.1667, 0.3333, 0.068], ["N", 0.3333, 0.6667, 0.068], ["N", 0.3333, 0.1667, 0.068], ["N", 0.5, 0.5, 0.068], ["N", 0.6667, 0.8333, 0.068], ["N", 0.5, 0.0, 0.068], ["N", 0.6667, 0.3333, 0.068], ["N", 0.8333, 0.6667, 0.068], ["N", 0.8333, 0.1667, 0.068], ["Ga", 0.0, 0.5, 0.1091], ["Ga", 0.1667, 0.8333, 0.1091], ["Ga", 0.0, 0.0, 0.1091], ["Ga", 0.1667, 0.3333, 0.1091], ["Ga", 0.3333, 0.6667, 0.1091], ["Ga", 0.3333, 0.1667, 0.1091], ["Ga", 0.5, 0.5, 0.1091], ["Ga", 0.6667, 0.8333, 0.1091], ["Ga", 0.5, 0.0, 0.1091], ["Ga", 0.6667, 0.3333, 0.1091], ["Ga", 0.8333, 0.6667, 0.1091], ["Ga", 0.8333, 0.1667, 0.1091], ["N", 0.1667, 0.6667, 0.1225], ["N", 0.3333, 1.0, 0.1225], ["N", 0.1667, 0.1667, 0.1225], ["N", 0.3333, 0.5, 0.1225], ["N", 0.5, 0.8333, 0.1225], ["N", 0.5, 0.3333, 0.1225], ["N", 0.6667, 0.6667, 0.1225], ["N", 0.8333, 1.0, 0.1225], ["N", 0.6667, 0.1667, 0.1225], ["N", 0.8333, 0.5, 0.1225], ["N", 0.0, 0.8333, 0.1225], ["N", 1.0, 0.3333, 0.1225], ["Ga", 0.1667, 0.6667, 0.1637], ["Ga", 0.3333, 1.0, 0.1637], ["Ga", 0.1667, 0.1667, 0.1637], ["Ga", 0.3333, 0.5, 0.1637], ["Ga", 0.5, 0.8333, 0.1637], ["Ga", 0.5, 0.3333, 0.1637], ["Ga", 0.6667, 0.6667, 0.1637], ["Ga", 0.8333, 1.0, 0.1637], ["Ga", 0.6667, 0.1667, 0.1637], ["Ga", 0.8333, 0.5, 0.1637], ["Ga", 0.0, 0.8333, 0.1637], ["Ga", 1.0, 0.3333, 0.1637], ["N", 0.0, 0.5, 0.1771], ["N", 0.1667, 0.8333, 0.1771], ["N", 0.0, 0.0, 0.1771], ["N", 0.1667, 0.3333, 0.1771], ["N", 0.3333, 0.6667, 0.1771], ["N", 0.3333, 0.1667, 0.1771], ["N", 0.5, 0.5, 0.1771], ["N", 0.6667, 0.8333, 0.1771], ["N", 0.5, 0.0, 0.1771], ["N", 0.6667, 0.3333, 0.1771], ["N", 0.8333, 0.6667, 0.1771], ["N", 0.8333, 0.1667, 0.1771], ["Ga", 0.0, 0.5, 0.2182], ["Ga", 0.1667, 0.8333, 0.2182], ["Ga", 0.0, 0.0, 0.2182], ["Ga", 0.1667, 0.3333, 0.2182], ["Ga", 0.3333, 0.6667, 0.2182], ["Ga", 0.3333, 0.1667, 0.2182], ["Ga", 0.5, 0.5, 0.2182], ["Ga", 0.6667, 0.8333, 0.2182], ["Ga", 0.5, 0.0, 0.2182], ["Ga", 0.6667, 0.3333, 0.2182], ["Ga", 0.8333, 0.6667, 0.2182], ["Ga", 0.8333, 0.1667, 0.2182], ["N", 0.1667, 0.6667, 0.2316], ["N", 0.3333, 1.0, 0.2316], ["N", 0.1667, 0.1667, 0.2316], ["N", 0.3333, 0.5, 0.2316], ["N", 0.5, 0.8333, 0.2316], ["N", 0.5, 0.3333, 0.2316], ["N", 0.6667, 0.6667, 0.2316], ["N", 0.8333, 1.0, 0.2316], ["N", 0.6667, 0.1667, 0.2316], ["N", 0.8333, 0.5, 0.2316], ["N", 0.0, 0.8333, 0.2316], ["N", 1.0, 0.3333, 0.2316], ["H", 0.3333, 1.0, 0.2531], ["H", 0.1667, 0.1667, 0.2531], ["H", 0.3333, 0.5, 0.2531], ["H", 0.5, 0.8333, 0.2531], ["H", 0.6667, 0.6667, 0.2531], ["H", 0.6667, 0.1667, 0.2531], ["H", 0.8333, 0.5, 0.2531], ["H", 0.0, 0.8333, 0.2531], ["H", 1.0, 0.3333, 0.2531], ["O", 0.8445, 0.4329, 0.8741], ["O", 0.2231, 0.6377, 0.693], ["O", 0.5212, 0.3687, 0.8881], ["O", 0.8495, 0.6645, 0.9657], ["Si", 0.1051, 0.0428, 0.7231], ["Si", 0.7964, 0.3501, 0.937], ["Si", 0.8424, 0.9943, 0.8748], ["Si", 0.9747, 0.3446, 0.646], ["O", 0.4257, 0.6945, 0.8584], ["N", 0.5193, 0.1181, 0.6777], ["N", 0.4479, 0.7977, 0.7279], ["Si", 0.4525, 0.8443, 0.7904], ["Zr", 0.3356, 0.5221, 0.6486], ["N", 0.4494, 0.0685, 0.7366], ["O", 0.1358, 0.1784, 0.8333], ["O", 0.8835, 0.3433, 0.6724], ["Si", 0.6396, 0.4454, 0.7081], ["Si", 0.5299, 0.6877, 0.9417], ["O", 0.3127, 0.9513, 0.9182], ["N", 0.8944, 0.7199, 0.9115], ["O", 0.3437, 0.1239, 0.9619], ["O", 0.3295, 0.8503, 0.7729], ["O", 0.4757, 0.905, 0.8223], ["O", 0.5354, 0.781, 0.9137], ["O", 0.5797, 0.6158, 0.8805], ["Si", 0.8006, 0.4226, 0.7524], ["O", 0.968, 0.0038, 0.6277], ["O", 0.3819, 0.6249, 0.959], ["N", 0.8399, 0.5602, 0.7762], ["O", 0.475, 0.7511, 0.6737], ["Si", 0.9765, 0.1182, 0.8216], ["O", 0.6753, 0.899, 0.8714], ["O", 0.3719, 0.2499, 0.7587], ["O", 0.1453, 0.4785, 0.7759], ["N", 0.918, 0.9656, 0.8053], ["O", 0.1328, 0.2007, 0.7292], ["O", 0.7951, 0.3528, 0.9709], ["N", 0.3377, 0.1254, 0.6347], ["O", 0.6422, 0.3002, 0.6305], ["Zr", 0.9698, 0.5818, 0.899], ["O", 0.155, 0.833, 0.6235], ["O", 0.2886, 0.4219, 0.8106], ["Si", 0.8453, 0.0312, 0.6377], ["O", 0.6314, 0.3245, 0.7698], ["N", 0.677, 0.5109, 0.6761], ["O", 0.1282, 0.3767, 0.6532], ["O", 0.3879, 0.8858, 0.8756], ["Si", 0.8193, 0.9278, 0.6925], ["O", 0.3701, 0.4925, 0.9144], ["N", 0.1859, 0.6533, 0.9089], ["O", 0.8606, 0.0412, 0.9098], ["O", 0.9691, 0.4717, 0.6281], ["Si", 0.2866, 0.3166, 0.8336], ["O", 0.478, 0.2998, 0.7068], ["O", 0.9606, 0.425, 0.927], ["O", 0.4865, 0.9889, 0.9605], ["Si", 0.9932, 0.3789, 0.7891], ["O", 0.2527, 0.982, 0.8332], ["N", 0.8052, 0.0411, 0.6715], ["N", 0.7738, 0.4296, 0.7189], ["O", 0.397, 0.6811, 0.7964], ["O", 0.4426, 0.107, 0.794], ["Si", 0.4666, 0.181, 0.7637], ["O", 0.4004, 0.2648, 0.8293], ["O", 0.979, 0.4734, 0.8138], ["O", 0.3144, 0.65, 0.6255], ["Si", 0.2902, 0.9481, 0.6391], ["Si", 0.552, 0.5802, 0.7598], ["Si", 0.6925, 0.6406, 0.6549], ["O", 0.8139, 0.6457, 0.633], ["Si", 0.3782, 0.8017, 0.8469], ["O", 0.655, 0.7482, 0.7552], ["O", 0.7571, 0.4693, 0.9266], ["O", 0.101, 0.2635, 0.9279], ["Si", 0.5537, 0.7454, 0.8799], ["Zr", 0.8567, 0.5052, 0.6652], ["N", 0.5808, 0.5463, 0.7918], ["Si", 0.6129, 0.8596, 0.7428], ["Zr", 0.329, 0.3511, 0.7275], ["N", 0.4668, 0.9931, 0.6293], ["O", 0.3208, 0.3933, 0.864], ["O", 0.6948, 0.2022, 0.9219], ["O", 0.7899, 0.11, 0.9644], ["O", 0.596, 0.9305, 0.772], ["O", 0.1314, 0.4576, 0.9728], ["N", 0.6815, 0.9234, 0.6255], ["Si", 0.5064, 0.1639, 0.6437], ["Si", 0.3804, 0.6733, 0.7012], ["O", 0.9725, 0.9598, 0.7023], ["N", 0.1078, 0.8122, 0.8771], ["Si", 0.6708, 0.4692, 0.7928], ["Si", 0.3026, 0.5218, 0.7848], ["Si", 0.3321, 0.9794, 0.9513], ["O", 0.9138, 0.8994, 0.8704], ["O", 0.9704, 0.2369, 0.8027], ["Si", 0.0011, 0.8664, 0.8935], ["O", 0.082, 0.013, 0.9113], ["Si", 0.404, 0.118, 0.8262], ["Si", 0.3584, 0.8858, 0.7396], ["O", 0.6187, 0.6062, 0.9395], ["O", 0.8909, 0.1982, 0.6263], ["Zr", 0.1846, 0.4782, 0.9306], ["O", 0.2514, 0.0775, 0.7063], ["O", 0.2685, 0.8801, 0.6709], ["N", 0.7353, 0.4651, 0.825], ["N", 0.3772, 0.5118, 0.7551], ["Si", 0.443, 0.4588, 0.8874], ["O", 0.2085, 0.8398, 0.9654], ["O", 0.5511, 0.5943, 0.6368], ["O", 0.9891, 0.0316, 0.9601], ["Si", 0.1697, 0.7515, 0.6914], ["Si", 0.2528, 0.8199, 0.8965], ["Zr", 0.5816, 0.9488, 0.6598], ["O", 0.5848, 0.5173, 0.7313], ["Si", 0.7755, 0.6234, 0.936], ["Si", 0.9042, 0.5667, 0.8107], ["O", 0.8966, 0.1148, 0.8519], ["Si", 0.4219, 0.1282, 0.7038], ["O", 0.0633, 0.9481, 0.7518], ["O", 0.0088, 0.6716, 0.6836], ["O", 0.2157, 0.7263, 0.8377], ["Zr", 0.9296, 0.8345, 0.7825], ["Zr", 0.6667, 0.017, 0.9356], ["N", 0.9968, 0.7415, 0.8178], ["O", 0.6376, 0.8288, 0.9608], ["Si", 0.0179, 0.0956, 0.929], ["O", 0.5324, 0.1524, 0.8473], ["O", 0.7357, 0.9397, 0.7206], ["O", 0.3224, 0.3865, 0.6186], ["O", 0.3659, 0.518, 0.6972], ["O", 0.8819, 0.3443, 0.7638], ["O", 0.2108, 0.819, 0.7231], ["Si", 0.1359, 0.8189, 0.8394], ["O", 0.7456, 0.7747, 0.6764], ["Zr", 0.6486, 0.3484, 0.8605]]}, "structure_after_r2scan": {"lattice_angstrom": [[9.567, 5.524, 0.0], [-9.567, 5.524, 0.0], [0.0, 0.0, 47.611]], "sites_fractional": [["Ga", 0.0008, 0.5032, 0.589], ["Ga", 0.1639, 0.8356, 0.5855], ["Ga", 0.9983, 0.0014, 0.5891], ["Ga", 0.1877, 0.3423, 0.5883], ["Ga", 0.3301, 0.6696, 0.5869], ["Ga", 0.3323, 0.1663, 0.5942], ["Ga", 0.4894, 0.4997, 0.5923], ["Ga", 0.6641, 0.8444, 0.5902], ["Ga", 0.4983, 0.9989, 0.5895], ["Ga", 0.6641, 0.3328, 0.5905], ["Ga", 0.8289, 0.6679, 0.5923], ["Ga", 0.8404, 0.1733, 0.5861], ["N", 0.1619, 0.667, 0.5746], ["N", 0.3344, 0.0048, 0.575], ["N", 0.1695, 0.166, 0.577], ["N", 0.3385, 0.5112, 0.5727], ["N", 0.4967, 0.8357, 0.5749], ["N", 0.4983, 0.3353, 0.5781], ["N", 0.6632, 0.6703, 0.5787], ["N", 0.8361, 0.0052, 0.574], ["N", 0.6691, 0.1692, 0.5764], ["N", 0.8306, 0.5015, 0.5775], ["N", 0.992, 0.8317, 0.5761], ["N", 0.0124, 0.3412, 0.5761], ["Ga", 0.1663, 0.6662, 0.5342], ["Ga", 0.3344, 0.0021, 0.5349], ["Ga", 0.1679, 0.1661, 0.5356], ["Ga", 0.3347, 0.5015, 0.5335], ["Ga", 0.4999, 0.8338, 0.5346], ["Ga", 0.4986, 0.3333, 0.5364], ["Ga", 0.6655, 0.6668, 0.5366], ["Ga", 0.8336, 0.9999, 0.5342], ["Ga", 0.6661, 0.1667, 0.535], ["Ga", 0.8324, 0.5005, 0.5357], ["Ga", 0.9975, 0.8326, 0.535], ["Ga", 0.0032, 0.3353, 0.5348], ["N", 0.0, 0.5, 0.5213], ["N", 0.1667, 0.8333, 0.5213], ["N", 0.0, 0.0, 0.5213], ["N", 0.1667, 0.3333, 0.5213], ["N", 0.3333, 0.6667, 0.5213], ["N", 0.3333, 0.1667, 0.5213], ["N", 0.5, 0.5, 0.5213], ["N", 0.6667, 0.8333, 0.5213], ["N", 0.5, 0.0, 0.5213], ["N", 0.6667, 0.3333, 0.5213], ["N", 0.8333, 0.6667, 0.5213], ["N", 0.8333, 0.1667, 0.5213], ["Ga", 0.0, 0.5, 0.4802], ["Ga", 0.1667, 0.8333, 0.4802], ["Ga", 0.0, 0.0, 0.4802], ["Ga", 0.1667, 0.3333, 0.4802], ["Ga", 0.3333, 0.6667, 0.4802], ["Ga", 0.3333, 0.1667, 0.4802], ["Ga", 0.5, 0.5, 0.4802], ["Ga", 0.6667, 0.8333, 0.4802], ["Ga", 0.5, 0.0, 0.4802], ["Ga", 0.6667, 0.3333, 0.4802], ["Ga", 0.8333, 0.6667, 0.4802], ["Ga", 0.8333, 0.1667, 0.4802], ["N", 0.1667, 0.6667, 0.4668], ["N", 0.3333, 1.0, 0.4668], ["N", 0.1667, 0.1667, 0.4668], ["N", 0.3333, 0.5, 0.4668], ["N", 0.5, 0.8333, 0.4668], ["N", 0.5, 0.3333, 0.4668], ["N", 0.6667, 0.6667, 0.4668], ["N", 0.8333, 1.0, 0.4668], ["N", 0.6667, 0.1667, 0.4668], ["N", 0.8333, 0.5, 0.4668], ["N", 0.0, 0.8333, 0.4668], ["N", 1.0, 0.3333, 0.4668], ["Ga", 0.1667, 0.6667, 0.4257], ["Ga", 0.3333, 1.0, 0.4257], ["Ga", 0.1667, 0.1667, 0.4257], ["Ga", 0.3333, 0.5, 0.4257], ["Ga", 0.5, 0.8333, 0.4257], ["Ga", 0.5, 0.3333, 0.4257], ["Ga", 0.6667, 0.6667, 0.4257], ["Ga", 0.8333, 1.0, 0.4257], ["Ga", 0.6667, 0.1667, 0.4257], ["Ga", 0.8333, 0.5, 0.4257], ["Ga", 0.0, 0.8333, 0.4257], ["Ga", 1.0, 0.3333, 0.4257], ["N", 0.0, 0.5, 0.4122], ["N", 0.1667, 0.8333, 0.4122], ["N", 0.0, 0.0, 0.4122], ["N", 0.1667, 0.3333, 0.4122], ["N", 0.3333, 0.6667, 0.4122], ["N", 0.3333, 0.1667, 0.4122], ["N", 0.5, 0.5, 0.4122], ["N", 0.6667, 0.8333, 0.4122], ["N", 0.5, 0.0, 0.4122], ["N", 0.6667, 0.3333, 0.4122], ["N", 0.8333, 0.6667, 0.4122], ["N", 0.8333, 0.1667, 0.4122], ["Ga", 0.0, 0.5, 0.3711], ["Ga", 0.1667, 0.8333, 0.3711], ["Ga", 0.0, 0.0, 0.3711], ["Ga", 0.1667, 0.3333, 0.3711], ["Ga", 0.3333, 0.6667, 0.3711], ["Ga", 0.3333, 0.1667, 0.3711], ["Ga", 0.5, 0.5, 0.3711], ["Ga", 0.6667, 0.8333, 0.3711], ["Ga", 0.5, 0.0, 0.3711], ["Ga", 0.6667, 0.3333, 0.3711], ["Ga", 0.8333, 0.6667, 0.3711], ["Ga", 0.8333, 0.1667, 0.3711], ["N", 0.1667, 0.6667, 0.3577], ["N", 0.3333, 1.0, 0.3577], ["N", 0.1667, 0.1667, 0.3577], ["N", 0.3333, 0.5, 0.3577], ["N", 0.5, 0.8333, 0.3577], ["N", 0.5, 0.3333, 0.3577], ["N", 0.6667, 0.6667, 0.3577], ["N", 0.8333, 1.0, 0.3577], ["N", 0.6667, 0.1667, 0.3577], ["N", 0.8333, 0.5, 0.3577], ["N", 0.0, 0.8333, 0.3577], ["N", 1.0, 0.3333, 0.3577], ["H", 0.3333, 1.0, 0.3362], ["H", 0.1667, 0.1667, 0.3362], ["H", 0.3333, 0.5, 0.3362], ["H", 0.5, 0.8333, 0.3362], ["H", 0.6667, 0.6667, 0.3362], ["H", 0.6667, 0.1667, 0.3362], ["H", 0.8333, 0.5, 0.3362], ["H", 0.0, 0.8333, 0.3362], ["H", 1.0, 0.3333, 0.3362], ["Ga", 0.9976, 0.4836, 0.9984], ["Ga", 0.1665, 0.8291, 0.0014], ["Ga", 0.0011, 0.0045, 0.9973], ["Ga", 0.1584, 0.3395, 0.0003], ["Ga", 0.3308, 0.6567, 0.9964], ["Ga", 0.3339, 0.1607, 0.9987], ["Ga", 0.5019, 0.4969, 0.0061], ["Ga", 0.6637, 0.8311, 0.9982], ["Ga", 0.4968, 0.995, 0.0009], ["Ga", 0.6849, 0.3355, 0.0014], ["Ga", 0.8397, 0.6682, 0.0024], ["Ga", 0.8261, 0.1555, 0.0015], ["N", 0.1654, 0.6581, 0.0122], ["N", 0.334, 0.9985, 0.015], ["N", 0.1709, 0.1735, 0.0111], ["N", 0.3344, 0.4964, 0.0137], ["N", 0.4951, 0.8261, 0.0124], ["N", 0.5075, 0.3307, 0.0111], ["N", 0.6673, 0.6664, 0.013], ["N", 0.8308, 0.9901, 0.0135], ["N", 0.6619, 0.1599, 0.0144], ["N", 0.842, 0.5042, 0.0155], ["N", 0.0048, 0.841, 0.0133], ["N", 0.9881, 0.319, 0.0155], ["Ga", 0.1664, 0.665, 0.0536], ["Ga", 0.3337, 0.9996, 0.055], ["Ga", 0.1667, 0.1673, 0.0533], ["Ga", 0.3318, 0.5002, 0.0551], ["Ga", 0.4989, 0.832, 0.0537], ["Ga", 0.5008, 0.3308, 0.0546], ["Ga", 0.6684, 0.6691, 0.0549], ["Ga", 0.8334, 0.9984, 0.0542], ["Ga", 0.6659, 0.1651, 0.055], ["Ga", 0.8356, 0.5009, 0.0554], ["Ga", 0.0017, 0.836, 0.0543], ["Ga", 0.998, 0.3319, 0.0554], ["N", 0.0, 0.5, 0.068], ["N", 0.1667, 0.8333, 0.068], ["N", 0.0, 0.0, 0.068], ["N", 0.1667, 0.3333, 0.068], ["N", 0.3333, 0.6667, 0.068], ["N", 0.3333, 0.1667, 0.068], ["N", 0.5, 0.5, 0.068], ["N", 0.6667, 0.8333, 0.068], ["N", 0.5, 0.0, 0.068], ["N", 0.6667, 0.3333, 0.068], ["N", 0.8333, 0.6667, 0.068], ["N", 0.8333, 0.1667, 0.068], ["Ga", 0.0, 0.5, 0.1091], ["Ga", 0.1667, 0.8333, 0.1091], ["Ga", 0.0, 0.0, 0.1091], ["Ga", 0.1667, 0.3333, 0.1091], ["Ga", 0.3333, 0.6667, 0.1091], ["Ga", 0.3333, 0.1667, 0.1091], ["Ga", 0.5, 0.5, 0.1091], ["Ga", 0.6667, 0.8333, 0.1091], ["Ga", 0.5, 0.0, 0.1091], ["Ga", 0.6667, 0.3333, 0.1091], ["Ga", 0.8333, 0.6667, 0.1091], ["Ga", 0.8333, 0.1667, 0.1091], ["N", 0.1667, 0.6667, 0.1225], ["N", 0.3333, 1.0, 0.1225], ["N", 0.1667, 0.1667, 0.1225], ["N", 0.3333, 0.5, 0.1225], ["N", 0.5, 0.8333, 0.1225], ["N", 0.5, 0.3333, 0.1225], ["N", 0.6667, 0.6667, 0.1225], ["N", 0.8333, 1.0, 0.1225], ["N", 0.6667, 0.1667, 0.1225], ["N", 0.8333, 0.5, 0.1225], ["N", 0.0, 0.8333, 0.1225], ["N", 1.0, 0.3333, 0.1225], ["Ga", 0.1667, 0.6667, 0.1637], ["Ga", 0.3333, 1.0, 0.1637], ["Ga", 0.1667, 0.1667, 0.1637], ["Ga", 0.3333, 0.5, 0.1637], ["Ga", 0.5, 0.8333, 0.1637], ["Ga", 0.5, 0.3333, 0.1637], ["Ga", 0.6667, 0.6667, 0.1637], ["Ga", 0.8333, 1.0, 0.1637], ["Ga", 0.6667, 0.1667, 0.1637], ["Ga", 0.8333, 0.5, 0.1637], ["Ga", 0.0, 0.8333, 0.1637], ["Ga", 1.0, 0.3333, 0.1637], ["N", 0.0, 0.5, 0.1771], ["N", 0.1667, 0.8333, 0.1771], ["N", 0.0, 0.0, 0.1771], ["N", 0.1667, 0.3333, 0.1771], ["N", 0.3333, 0.6667, 0.1771], ["N", 0.3333, 0.1667, 0.1771], ["N", 0.5, 0.5, 0.1771], ["N", 0.6667, 0.8333, 0.1771], ["N", 0.5, 0.0, 0.1771], ["N", 0.6667, 0.3333, 0.1771], ["N", 0.8333, 0.6667, 0.1771], ["N", 0.8333, 0.1667, 0.1771], ["Ga", 0.0, 0.5, 0.2182], ["Ga", 0.1667, 0.8333, 0.2182], ["Ga", 0.0, 0.0, 0.2182], ["Ga", 0.1667, 0.3333, 0.2182], ["Ga", 0.3333, 0.6667, 0.2182], ["Ga", 0.3333, 0.1667, 0.2182], ["Ga", 0.5, 0.5, 0.2182], ["Ga", 0.6667, 0.8333, 0.2182], ["Ga", 0.5, 0.0, 0.2182], ["Ga", 0.6667, 0.3333, 0.2182], ["Ga", 0.8333, 0.6667, 0.2182], ["Ga", 0.8333, 0.1667, 0.2182], ["N", 0.1667, 0.6667, 0.2316], ["N", 0.3333, 1.0, 0.2316], ["N", 0.1667, 0.1667, 0.2316], ["N", 0.3333, 0.5, 0.2316], ["N", 0.5, 0.8333, 0.2316], ["N", 0.5, 0.3333, 0.2316], ["N", 0.6667, 0.6667, 0.2316], ["N", 0.8333, 1.0, 0.2316], ["N", 0.6667, 0.1667, 0.2316], ["N", 0.8333, 0.5, 0.2316], ["N", 0.0, 0.8333, 0.2316], ["N", 1.0, 0.3333, 0.2316], ["H", 0.3333, 1.0, 0.2531], ["H", 0.1667, 0.1667, 0.2531], ["H", 0.3333, 0.5, 0.2531], ["H", 0.5, 0.8333, 0.2531], ["H", 0.6667, 0.6667, 0.2531], ["H", 0.6667, 0.1667, 0.2531], ["H", 0.8333, 0.5, 0.2531], ["H", 0.0, 0.8333, 0.2531], ["H", 1.0, 0.3333, 0.2531], ["O", 0.8541, 0.4382, 0.8737], ["O", 0.2308, 0.6423, 0.6933], ["O", 0.538, 0.3847, 0.8888], ["O", 0.8624, 0.6705, 0.9654], ["Si", 0.1126, 0.0505, 0.7227], ["Si", 0.8063, 0.3521, 0.9368], ["Si", 0.8551, 0.0069, 0.875], ["Si", 0.9784, 0.3469, 0.6461], ["O", 0.439, 0.7071, 0.8569], ["N", 0.5239, 0.1255, 0.6777], ["N", 0.4582, 0.8061, 0.7277], ["Si", 0.4649, 0.8563, 0.7904], ["Zr", 0.3403, 0.523, 0.6485], ["N", 0.4581, 0.0771, 0.7368], ["O", 0.148, 0.1938, 0.8345], ["O", 0.8871, 0.3461, 0.6724], ["Si", 0.6475, 0.4536, 0.7084], ["Si", 0.5223, 0.6744, 0.9387], ["O", 0.3203, 0.9566, 0.9178], ["N", 0.8987, 0.7234, 0.9106], ["O", 0.3464, 0.1276, 0.9614], ["O", 0.3402, 0.8598, 0.7731], ["O", 0.4873, 0.9186, 0.822], ["O", 0.5432, 0.7887, 0.9127], ["O", 0.5958, 0.6322, 0.8792], ["Si", 0.8101, 0.4304, 0.7524], ["O", 0.9711, 0.0063, 0.6271], ["O", 0.3791, 0.625, 0.9584], ["N", 0.8485, 0.5684, 0.7761], ["O", 0.4803, 0.7577, 0.6732], ["Si", 0.9897, 0.133, 0.8222], ["O", 0.6878, 0.9143, 0.8712], ["O", 0.3802, 0.2582, 0.7589], ["O", 0.1586, 0.49, 0.7765], ["N", 0.9304, 0.9815, 0.8053], ["O", 0.1423, 0.2096, 0.7282], ["O", 0.808, 0.3579, 0.971], ["N", 0.3409, 0.1264, 0.6341], ["O", 0.6444, 0.3024, 0.6298], ["Zr", 0.9758, 0.5858, 0.8987], ["O", 0.1623, 0.8338, 0.6234], ["O", 0.304, 0.4372, 0.812], ["Si", 0.8498, 0.0349, 0.6375], ["O", 0.6407, 0.3317, 0.7698], ["N", 0.6831, 0.5155, 0.676], ["O", 0.1322, 0.3789, 0.6528], ["O", 0.3948, 0.8918, 0.8754], ["Si", 0.8278, 0.9339, 0.6921], ["O", 0.4002, 0.5213, 0.9158], ["N", 0.1932, 0.6573, 0.9083], ["O", 0.8738, 0.0523, 0.9098], ["O", 0.9727, 0.4738, 0.6281], ["Si", 0.2988, 0.3312, 0.8351], ["O", 0.485, 0.3087, 0.7071], ["O", 0.9686, 0.4246, 0.9259], ["O", 0.4875, 0.9904, 0.9604], ["Si", 0.0056, 0.3918, 0.7893], ["O", 0.2597, 0.9934, 0.8339], ["N", 0.8128, 0.0467, 0.6712], ["N", 0.7806, 0.4358, 0.719], ["O", 0.4114, 0.6939, 0.7964], ["O", 0.4481, 0.1173, 0.7946], ["Si", 0.4744, 0.189, 0.764], ["O", 0.4113, 0.2774, 0.8307], ["O", 0.9911, 0.4875, 0.8136], ["O", 0.3165, 0.6476, 0.625], ["Si", 0.295, 0.9503, 0.6394], ["Si", 0.5631, 0.5903, 0.76], ["Si", 0.6978, 0.6448, 0.6549], ["O", 0.8174, 0.6483, 0.6327], ["Si", 0.3878, 0.8127, 0.8461], ["O", 0.6674, 0.7594, 0.7561], ["O", 0.7708, 0.4747, 0.9268], ["O", 0.1209, 0.2734, 0.9262], ["Si", 0.5656, 0.7598, 0.8788], ["Zr", 0.8634, 0.5101, 0.6656], ["N", 0.59, 0.553, 0.7918], ["Si", 0.623, 0.8681, 0.7429], ["Zr", 0.3378, 0.3606, 0.7281], ["N", 0.4727, 0.997, 0.6295], ["O", 0.3339, 0.4083, 0.8658], ["O", 0.7016, 0.2037, 0.9225], ["O", 0.788, 0.1041, 0.9646], ["O", 0.607, 0.9428, 0.7715], ["O", 0.1285, 0.4548, 0.9722], ["N", 0.6856, 0.9296, 0.6252], ["Si", 0.5095, 0.168, 0.6437], ["Si", 0.3891, 0.6798, 0.7011], ["O", 0.9822, 0.9675, 0.7013], ["N", 0.1146, 0.817, 0.877], ["Si", 0.6803, 0.4768, 0.7926], ["Si", 0.316, 0.5336, 0.7854], ["Si", 0.3349, 0.9828, 0.9509], ["O", 0.9236, 0.9093, 0.8704], ["O", 0.9833, 0.2507, 0.8032], ["Si", 0.008, 0.8718, 0.8935], ["O", 0.0905, 0.0169, 0.9118], ["Si", 0.4111, 0.1286, 0.8269], ["Si", 0.3683, 0.8941, 0.7397], ["O", 0.6291, 0.6091, 0.9397], ["O", 0.8953, 0.2019, 0.626], ["Zr", 0.1886, 0.4843, 0.9308], ["O", 0.2585, 0.0819, 0.7061], ["O", 0.2753, 0.8822, 0.671], ["N", 0.7454, 0.4734, 0.8248], ["N", 0.3886, 0.5237, 0.7553], ["Si", 0.4632, 0.4766, 0.8877], ["O", 0.2078, 0.8438, 0.9645], ["O", 0.5562, 0.5988, 0.6369], ["O", 0.0006, 0.0478, 0.9602], ["Si", 0.1773, 0.7559, 0.692], ["Si", 0.2596, 0.8249, 0.8962], ["Zr", 0.589, 0.9567, 0.6606], ["O", 0.5954, 0.5296, 0.7311], ["Si", 0.7851, 0.6283, 0.9359], ["Si", 0.9144, 0.5784, 0.8104], ["O", 0.9089, 0.1286, 0.8524], ["Si", 0.4296, 0.1371, 0.7042], ["O", 0.0666, 0.9554, 0.7514], ["O", 0.0165, 0.6772, 0.6838], ["O", 0.2262, 0.7387, 0.8366], ["Zr", 0.9332, 0.8456, 0.7826], ["Zr", 0.6671, 0.0133, 0.9354], ["N", 0.0053, 0.7533, 0.8175], ["O", 0.6316, 0.8216, 0.9594], ["Si", 0.0298, 0.1048, 0.9285], ["O", 0.541, 0.1609, 0.8474], ["O", 0.7437, 0.9447, 0.7201], ["O", 0.3267, 0.3881, 0.6182], ["O", 0.376, 0.5249, 0.6971], ["O", 0.8953, 0.3562, 0.7638], ["O", 0.22, 0.8253, 0.7234], ["Si", 0.1438, 0.8286, 0.8392], ["O", 0.7533, 0.781, 0.676], ["Zr", 0.6586, 0.357, 0.8599]]}, "definitions": "The barrier for holes is the channel's valence edge less the insulator's, and that for electrons is the insulator's conduction edge less the channel's. By our own rule, the glass's valence edge passes over one filled level for every 20 anions, which in oxides usually puts it 0.2 to 0.7 eV under the highest, and with nitrogen can put it further. Its conduction edge passes over up to as many empty levels that are spread over fewer than ten atoms.", "run_times": ["r²SCAN and HSE06 on the channel's crystal (4 atoms): 11 s on 16 vCPUs (Intel Xeon).", "melt, quench and vibrations of the glass with PET-MAD, 6 runs (113 atoms): 1,919 to 2,531 s each on 4 vCPUs (AMD EPYC).", "r²SCAN relaxation of the glass in the DFT code, 6 runs (113 atoms): 293 to 877 s each on 16 vCPUs (Intel Xeon).", "levels of the glass in the DFT code, once with HSE06 and twice with dielectric-dependent PBE0, 6 runs (113 atoms): 265 to 465 s each on 16 vCPUs (Intel Xeon).", "melt and quench of the insulator on the channel with PET-MAD, 10 runs (303 atoms): 1,390 to 2,240 s each on 16 vCPUs (AMD EPYC).", "r²SCAN relaxation of the stack in the DFT code, 10 runs (393 atoms): 470 to 1,534 s each on 16 vCPUs (Intel Xeon)."]}